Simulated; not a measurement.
{"formula": "CaLaGa2", "space_group": "Fm-3m", "property": "orbital make-up of the electronic states", "method": {"name": "r²SCAN, with Löwdin's projections of the states", "program": "our DFT code", "known_error": "In our tests on 61 crystals, our DFT code and VASP agreed within 0.05 eV on a centre and 1 point on a share nine times in ten, but another choice of orbitals often changes a share by 10 to 60% of itself, and typically moves a centre by 0.1 eV, or by 0.3 for an early metal's d and 0.7 for a metal's p."}, "notes": ["Our DFT code projects the states on free atoms' orbitals, made orthogonal by Löwdin's method, and our own script averages over energy, so counts and shares are approximate.", "A shell's centre is the mean energy of the middle 80% of its filled states, over all its element's atoms, and its marks are the means around their 10% and 90% points. Its count includes its share of the bonds, so a formally empty shell has one too.", "Energies are from the Fermi level, and states are counted down to −12 eV, or −17 for La 5d, Ga 4s and Ga 4p. A shell may have gaps between its marks, so its centre is a mean and needn't be a level. Weight in a distant band can pull a mark far out, and the centre too.", "Densities of states are of both spins, and are converged to about 5%, except beside narrow peaks and in dips. Those at the Fermi level are averaged over about 0.1 eV, so beside a steep edge they take in its tail.", "The rest of the states lies in shells that aren't named, such as most elements' outer s, or in no orbital, as between the atoms. Most metals' empty p shells aren't projected on, so their neighbours' counts and shares take in part of that weight.", "The empty d shell of Ca is projected on for the shares, and not for the counts.", "The d shells of Ca and La are wide enough to take in part of the neighbours' states, so their weight in the filled states and at the Fermi level can be too high.", "The f shell of La is empty in the free atom, so its count is mixed in from other states, and its weight in the filled states and at the Fermi level depends much on the projection."], "caution": "The crystal's structure or ground state is in some doubt; see the notes after the results.", "structure": {"cell": {"a": 7.434}, "sites": [["Ca", "4a", 0, 0, 0], ["La", "4b", 0.5, 0.5, 0.5], ["Ga", "8c", 0.25, 0.25, 0.25]], "relaxed_in": "r²SCAN", "starting_structure": "a calculated one from the Alexandria database"}, "values": {"filled_shells": {"La 5d": {"electrons_per_atom": 2.4, "centre_eV": -2.29, "lower_mark_eV": -6.0, "upper_mark_eV": -0.4}, "La 4f": {"electrons_per_atom": 0.2, "centre_eV": -0.87, "lower_mark_eV": -3.3, "upper_mark_eV": -0.1}, "Ga 4s": {"electrons_per_atom": 1.4, "centre_eV": -5.95, "lower_mark_eV": -6.9, "upper_mark_eV": -3.9}, "Ga 4p": {"electrons_per_atom": 2.2, "centre_eV": -1.51, "lower_mark_eV": -3.7, "upper_mark_eV": -0.3}}, "states_at_the_fermi_level_per_eV_per_atom": 0.65, "mean_states_per_eV_per_atom_in_ranges_from_the_fermi_level": {"−1.5 to 0 eV": 0.61, "−0.3 to 0 eV": 0.68, "0 to 0.3 eV": 0.61, "0 to 1.5 eV": 0.77}, "shares_at_the_fermi_level_percent": {"Ga 4p": 43, "La 5d": 25, "Ca 3d": 17, "La 4f": 7, "Ga 4s": 4, "the rest": 4}, "states_at_the_fermi_level_per_eV_per_atom_of_its_element": {"Ca 3d": 0.44, "La 5d": 0.65, "La 4f": 0.18, "Ga 4s": 0.053, "Ga 4p": 0.57}}, "ground_state": {"method": "r²SCAN", "program": "our DFT code", "energy_above_hull_meV_per_atom": 77, "magnetic_order": "none"}, "notes_on_the_results": {"notes": ["Within 1.5 eV of the Fermi level the density of states, per eV and atom and averaged over about 0.1 eV, is highest (1.80) at +1.40 eV. Within 1.5 eV of the Fermi level it is lowest (0.40) at −0.50 eV.", "The remaining notes are on the crystal's structure and ground state.", "Another structure of this formula, one from OQMD in space group Amm2, lies 55 meV per atom below the crystal."]}, "run_times": {"this_property": ["Our DFT code, r²SCAN single point with density of states, 2 runs (4 atoms, 8×8×8 k-mesh, 15×15×15 k-mesh for the density of states): 9 to 10 s each on 4 vCPUs (AMD EPYC).", "Of these, the runs added for the analysis of the shells (methods run: r²SCAN) used 36 vCPU-seconds.", "Of these, the runs added for the analysis of the Fermi level (methods run: r²SCAN) used 40 vCPU-seconds.", "A calculation may also rest on runs that weren't added for it."]}}